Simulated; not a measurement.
{"formula": "PuGeI6", "space_group": "C2/m", "property": "Bader charges", "method": {"name": "r²SCAN+rVV10, with Bader's analysis of the density", "program": "our DFT code", "known_error": "In our tests on over 100 crystals, our DFT code's and VASP's mean charges of an element differed by 0.01 e in the median, and by about 0.3 e at most, in perchlorates, where our DFT code's match a calculation with all the electrons."}, "notes": ["A Bader charge is not an oxidation state: in a salt it's usually smaller, and in an alloy it also counts how the atoms share the space.", "Our own script averages the atoms' charges, and gives any maximum of the density on a bond between two like atoms of a non-metal or metalloid to those atoms.", "The values leave out spin–orbit coupling.", "The remaining notes are on the crystal's structure and ground state.", "A partly filled 5f shell has several states in r²SCAN, and a calculation can end in one that is up to 0.1 eV per atom above the lowest, with another gap and another ranking of the magnetic orders.", "r²SCAN puts the filled 5f levels of plutonium too high and the empty ones too low, so the real gap may be much wider than r²SCAN's, as it was by 1.5 to 2 eV in our tests of three dioxides.", "r²SCAN+rVV10 can choose the wrong magnetic order, or give one to a crystal that really has none."], "caution": "The crystal's structure or ground state is in some doubt; see the notes after the results.", "values": {"mean_charges_e": {"Pu": 1.8, "Ge": 0.79, "I": -0.43}, "mean_basin_volumes_Å3": {"Pu": 21.1, "Ge": 18.9, "I": 46.7}}, "structure": {"cell": {"a": 7.323, "b": 12.657, "c": 7.317, "beta": 108.71}, "sites": [["Pu", "2a", 0, 0, 0], ["Ge", "2d", 0, 0.5, 0.5], ["I", "4i", 0.2507, 0, 0.751], ["I", "8j", 0.2479, 0.3343, 0.7477]], "relaxed_in": "r²SCAN+rVV10", "starting_structure": "a calculated one from the Alexandria database"}, "ground_state": {"method": "r²SCAN+rVV10", "program": "our DFT code", "energy_above_hull_meV_per_atom": 92, "magnetic_order": "antiferromagnetic", "kind_of_order_is_decided_in_this_method": false}, "notes_on_the_results": {"notes": ["The remaining notes are on the crystal's structure and ground state.", "The ground state's moments on plutonium are the spins alone, without the orbital moments that spin–orbit coupling brings. The real moments on plutonium, and their order, may be quite different, or they may vanish.", "The magnetic order is undecided, since the lowest states are too close to rank with confidence.", "The gap depends on the order: in r²SCAN+rVV10 and on the same k-points, another state, with a net moment of 4.0 μB per formula unit, has a gap that is 0.05 eV narrower.", "The ground state's band edges weren't searched for again with spin–orbit coupling, so its gap with that may be too wide."]}, "run_times": {"this_property": ["Our DFT code, r²SCAN+rVV10 single point with Bader charges (16 atoms, 75 k-points, spin-polarised): 49 s on 16 vCPUs (AMD EPYC)."]}}